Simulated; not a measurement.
{"formula": "CsHPO3F", "space_group": "P-1", "property": "electric field gradients and quadrupole couplings", "method": {"name": "r²SCAN", "program": "dft", "known_error": "In our tests on 74 crystals, 83 quadrupole couplings of various elements lay typically 10% from the measured ones, and within 25% four times in five, though small ones can be far off."}, "notes": ["The gradients are for atoms at rest. Vzz is the tensor's principal value of largest size. A coupling is the size of eQVzz/h, for the isotope's tabulated quadrupole moment Q (Stone, IAEA, INDC(NDS)-0833, 2021). A site's number counts its element's sites in the structure's order.", "Our tests had no ²H. Where water or a CH₃, NH₃ or NH₄ group turns, a measured coupling is an average, and can be far smaller.", "The remaining notes are on the crystal's structure and ground state.", "The gap in r²SCAN is typically 20 to 30% too narrow, by our tests."], "caution": "Some of these results are doubtful; see the notes after them.", "values": {"sites": {"Cs": {"Vzz_1e21_V_per_m2": -3.32, "asymmetry": 0.69, "isotope": "133Cs", "quadrupole_coupling_size_MHz": 0.276, "highest_NQR_line_MHz": 0.056}, "H": {"Vzz_1e21_V_per_m2": 2.05, "asymmetry": 0.14, "isotope": "2H", "quadrupole_coupling_size_MHz": 0.141, "highest_NQR_line_MHz": 0.111}, "P": {"Vzz_1e21_V_per_m2": 7.57, "asymmetry": 0.98}, "O1": {"Vzz_1e21_V_per_m2": 7.55, "asymmetry": 0.04, "Vzz_axis": "towards a neighbouring P", "isotope": "17O", "quadrupole_coupling_size_MHz": 4.67, "highest_NQR_line_MHz": 1.4}, "O2": {"Vzz_1e21_V_per_m2": 11.1, "asymmetry": 0.71, "Vzz_axis": "at 36° to the line to its nearest atom, an H", "isotope": "17O", "quadrupole_coupling_size_MHz": 6.88, "highest_NQR_line_MHz": 1.91}, "O3": {"Vzz_1e21_V_per_m2": 8.23, "asymmetry": 0.21, "Vzz_axis": "towards a neighbouring P", "isotope": "17O", "quadrupole_coupling_size_MHz": 5.1, "highest_NQR_line_MHz": 1.52}, "F": {"Vzz_1e21_V_per_m2": 16.6, "asymmetry": 0.05}}}, "structure": {"cell": {"a": 5.459, "b": 5.911, "c": 7.741, "alpha": 110.2, "beta": 102.01, "gamma": 91.68}, "sites": [["Cs", "2i", 0.0967, 0.363, 0.2315], ["H", "2i", 0.4639, 0.8144, 0.5364], ["P", "2i", 0.3388, 0.1341, 0.7333], ["O", "2i", 0.1153, 0.1694, 0.8163], ["O", "2i", 0.36, 0.8561, 0.6368], ["O", "2i", 0.3828, 0.2736, 0.6108], ["F", "2i", 0.4198, 0.7862, 0.0941]], "relaxed_in": "r²SCAN", "starting_structure": "a calculated one from the Materials Project"}, "ground_state": {"method": "r²SCAN", "program": "dft", "energy_above_hull_meV_per_atom": 0, "magnetic_order": "none"}, "notes_on_the_results": {"notes": ["By Löwdin's projections, O1's p orbital along the axis of Vzz holds 1.55 electrons, and the two across it 1.74 each on average; O2's p orbital along the axis of Vzz holds 1.47 electrons, and the two across it 1.78 each on average; O3's p orbital along the axis of Vzz holds 1.55 electrons, and the two across it 1.76 each on average. These counts move charge from anions to cations, so they compare only between sites with like neighbours, and to about 0.03 electron. In our tests such counts followed large changes of a gradient, but not always those of about 10%.", "Where the asymmetry is near 1, Vzz's sign and axis say little."]}, "run_times": {"this_property": ["r²SCAN single point with electric field gradients (14 atoms, 200 k-points): 12 s on 16 vCPUs (Intel Xeon).", "r²SCAN single point (14 atoms, 200 k-points): 22 s on 16 vCPUs (Intel Xeon).", "Together these used 9.1 vCPU-minutes."]}}